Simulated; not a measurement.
{"formula": "Rb2KWF6", "space_group": "Fm-3m", "property": "orbital make-up of the electronic states", "method": {"name": "r²SCAN+U (U = 3 eV on W), with Löwdin's projections of the states", "program": "our DFT code", "known_error": "In our tests on eleven compounds of Cr to Ni, VASP's U, which acts on other orbitals than our DFT code's, gave the d states 1 to 9 points more of the valence edge, in one made the lowest empty state another band's, and moved the d states' centre up by up to 0.4 eV and the anion's p down by up to 0.6 in the five where those were compared, while another choice of orbitals often changes a share by 10 to 60% of itself."}, "notes": ["Our DFT code projects the states on free atoms' orbitals, made orthogonal by Löwdin's method, and our own script averages over energy, so counts and shares are approximate.", "A shell's centre is the mean energy of the middle 80% of its filled states, over all its element's atoms, and its marks are the means around their 10% and 90% points. Its count includes its share of the bonds, so a formally empty shell has one too.", "What a shell has below the lowest energy that is counted, as in the 2s bands of N, O and F, is left out, so its count can be short.", "Energies are from the valence-band top, and states are counted down to −12 eV, or −17 for Rb 4p and K 3p. A shell may have gaps between its marks, so its centre is a mean and needn't be a level. Weight in a distant band can pull a mark far out, and the centre too.", "The U lowers the filled states of the shell that it acts on and raises the empty ones, so these figures depend on its size.", "The shares of the highest filled and the lowest empty state are means over any states that are degenerate with them. Those within 0.3 eV can differ, since a flatter band nearby can outweigh that state.", "These states are calculated without spin–orbit coupling, which would split Rb 4p and W 5d.", "The remaining notes are on the crystal's structure and ground state.", "The gap in r²SCAN+U may be too narrow, but a U on Mo or W can also open a gap in a crystal that is really a metal.", "The magnetic orders were compared without spin–orbit coupling, which is strong on W, and can change which is lowest.", "r²SCAN+U can choose the wrong magnetic order, or give one to a crystal that really has none."], "caution": "Some of these results are doubtful; see the notes after them.", "structure": {"cell": {"a": 9.1}, "sites": [["Rb", "8c", 0.25, 0.25, 0.25], ["K", "4a", 0, 0, 0], ["W", "4b", 0.5, 0.5, 0.5], ["F", "24e", 0.2726, 0, 0]], "relaxed_in": "r²SCAN+U (U = 3 eV on W)", "starting_structure": "a calculated one from the Alexandria database"}, "values": {"filled_shells": {"Rb 4p": {"electrons_per_atom": 6.0, "centre_eV": -11.21, "lower_mark_eV": -11.3, "upper_mark_eV": -11.1}, "K 3p": {"electrons_per_atom": 6.0, "centre_eV": -12.71, "lower_mark_eV": -12.7, "upper_mark_eV": -12.4}, "W 5d": {"electrons_per_atom": 3.8, "centre_eV": -2.53, "lower_mark_eV": -6.2, "upper_mark_eV": 0.0}, "F 2p": {"electrons_per_atom": 5.7, "centre_eV": -4.97, "lower_mark_eV": -6.2, "upper_mark_eV": -4.2}}, "shares_within_0.3_eV_of_the_valence_band_top_percent": {"W 5d": 72, "F 2p": 26, "the rest": 2}, "shares_within_0.3_eV_of_the_conduction_band_bottom_percent": {"F 2p": 2, "the rest": 98}, "shares_of_the_highest_filled_state_percent": {"W 5d": 71, "F 2p": 28, "the rest": 1}, "shares_of_the_lowest_empty_state_percent": {"F 2p": 1, "the rest": 99}, "other_spins_edge_below_the_valence_band_top_eV": 4.08, "other_spins_edge_above_the_conduction_band_bottom_eV": 0.27, "top_and_bottom_have_opposite_spins": false}, "ground_state": {"method": "r²SCAN+U", "program": "our DFT code", "energy_above_hull_meV_per_atom": 10, "magnetic_order": "ferromagnetic", "kind_of_order_is_decided_in_this_method": false}, "notes_on_the_results": {"notes": ["The highest energy at which Rb 4p holds most of the states is −11.08 eV, and the next band begins 4.40 eV above that. The highest energy at which K 3p holds most of the states is −12.68 eV, and the next band begins 1.30 eV above that.", "The rest of the states lies in shells that aren't named, such as most elements' outer s, or in no orbital, as between the atoms. At the conduction-band bottom it is so large that the named shells are a poor description. Most metals' empty p shells aren't projected on, so their neighbours' counts and shares take in part of that weight.", "The remaining notes are on the crystal's structure and ground state.", "The lowest calculated mixture of competing phases rests on the fitted energy of W, with which that metal's compounds are usually off by 0.1 eV for each of its atoms, and seldom by over 0.3. Alloys and other metal-rich compounds of W are left out in r²SCAN+U, and one of them might lower the mixture.", "The magnetic order is undecided, since the lowest states are too close to rank with confidence.", "The gap depends on the order: in r²SCAN+U and on the same k-points, another state, with opposed spins and no net moment, has a gap that is 0.13 eV wider."]}, "run_times": {"this_property": ["Our DFT code, r²SCAN+U single point with density of states (10 atoms, 5×5×5 k-mesh, 11×11×11 k-mesh for the density of states, spin-polarised): 20 s on 16 vCPUs (Intel Xeon)."]}}